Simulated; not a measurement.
{"series": "Ions by the loss of H from tert-butyl halides, in the gas", "what_changes": "the halogen", "about": "These values are gathered from the members' own records, and the series may have further members that aren't given here. A pair of members is compared in the methods that have both. The methods disagree on it if two put it in opposite orders, each by more than any stated margin, and it's otherwise too close to tell if one is within that margin. Signs are counted likewise. A percentage is null where the mean size is within the margin. Agreement between methods doesn't show that they're right.", "quantities": [{"quantity": "the threshold at 0 K of dissociative attachment, with the electron on what is lost, in eV", "methods_and_checks": ["A threshold is the least energy that an electron has to bring for the parts at rest, with no barrier or resonance calculated, and a negative one means that the step gives out energy. Single points in PySCF, in a triple-zeta basis with diffuse functions (quadruple zeta for CCSD(T)), on ωB97X-D3(BJ) structures, with a shared spin–orbit shift and, unless the value is vertical, zero-point energy. A member may never have been made. Each ion has the lowest form that any start reached. Other isomers weren't searched for, and may lie lower. Thresholds of attachment aren't checked against measurements."], "members": [{"member": "e⁻ + tBuF → CH3CF(CH2)CH3 + H⁻", "ωB97M-V": 3.62, "PBE0-D3(BJ)": 3.65, "r²SCAN-D4": 3.48, "B2GP-PLYP-D3(BJ)": 3.79, "CCSD(T)": 3.67}, {"member": "e⁻ + tBuCl → CH3CCl(CH2)CH3 + H⁻", "ωB97M-V": 3.54, "PBE0-D3(BJ)": 3.56, "r²SCAN-D4": 3.38, "B2GP-PLYP-D3(BJ)": 3.71, "CCSD(T)": 3.6}, {"member": "e⁻ + tBuBr → CH3CBr(CH2)CH3 + H⁻", "ωB97M-V": 3.46, "PBE0-D3(BJ)": 3.48, "r²SCAN-D4": 3.29, "B2GP-PLYP-D3(BJ)": 3.63, "CCSD(T)": 3.52}], "agreement": {"margin": 0.05, "all methods": {"on_each_member's_sign": {"agree": 3, "disagree": 0}, "on_each_pair's_order": {"agree": 3, "disagree": 0}}, "PBE0-D3(BJ) against ωB97M-V": {"on_each_member's_sign": {"agree": 3, "disagree": 0}, "on_each_pair's_order": {"agree": 3, "disagree": 0}, "mean_difference": 0.0233, "mean_absolute_difference_as_percent_of_the_mean_size": 0.7, "mean_absolute_difference_in_changes_between_members_as_percent_of_their_mean_size": 6.2}, "r²SCAN-D4 against ωB97M-V": {"on_each_member's_sign": {"agree": 3, "disagree": 0}, "on_each_pair's_order": {"agree": 3, "disagree": 0}, "mean_difference": -0.157, "mean_absolute_difference_as_percent_of_the_mean_size": 4.4, "mean_absolute_difference_in_changes_between_members_as_percent_of_their_mean_size": 18.7}, "B2GP-PLYP-D3(BJ) against ωB97M-V": {"on_each_member's_sign": {"agree": 3, "disagree": 0}, "on_each_pair's_order": {"agree": 3, "disagree": 0}, "mean_difference": 0.17, "mean_absolute_difference_as_percent_of_the_mean_size": 4.8, "mean_absolute_difference_in_changes_between_members_as_percent_of_their_mean_size": 0.0}, "CCSD(T) against ωB97M-V": {"on_each_member's_sign": {"agree": 3, "disagree": 0}, "on_each_pair's_order": {"agree": 3, "disagree": 0}, "mean_difference": 0.0567, "mean_absolute_difference_as_percent_of_the_mean_size": 1.6, "mean_absolute_difference_in_changes_between_members_as_percent_of_their_mean_size": 6.3}}}, {"quantity": "the threshold at 0 K of dissociative ionisation, in eV", "methods_and_checks": ["A threshold is the least energy that an electron has to bring for the parts at rest, with no barrier or resonance calculated, and a negative one means that the step gives out energy. Single points in PySCF, in a triple-zeta basis with diffuse functions (quadruple zeta for CCSD(T)), on ωB97X-D3(BJ) structures, with a shared spin–orbit shift and, unless the value is vertical, zero-point energy. A member may never have been made. Each ion has the lowest form that any start reached. Other isomers weren't searched for, and may lie lower. The check that follows covers only the members that are marked as within it. On 16 measured thresholds of dissociative ionisation (of halomethanes, three hydrides and three carbonyls), ωB97M-V is off by a mean of 0.25 eV (2.1%), which passes the limit of 3% that was set beforehand, as do its trends."], "members": [{"member": "e⁻ + tBuF → CH3CF(CH2)CH3⁺ (rearranged) + H + 2 e⁻", "note": "CH3CF(CH2)CH3⁺ has 1 stretched or broken C–C bond (2.42 Å) and 1 new C–C contact at a bonding distance (1.57 Å). So this value isn't comparable with an intact ion's.", "ωB97M-V": 11.21, "PBE0-D3(BJ)": 11.1, "r²SCAN-D4": 11.11, "B2GP-PLYP-D3(BJ)": 11.21, "CCSD(T)": 11.41}, {"member": "e⁻ + tBuCl → CH3CCl(CH2)CH3⁺ (rearranged) + H + 2 e⁻", "note": "CH3CCl(CH2)CH3⁺ has 1 stretched or broken C–C bond (2.44 Å) and 1 new C–C contact at a bonding distance (1.56 Å). So this value isn't comparable with an intact ion's.", "ωB97M-V": 11.22, "PBE0-D3(BJ)": 11.1, "r²SCAN-D4": 11.08, "B2GP-PLYP-D3(BJ)": 11.2, "CCSD(T)": 11.4}, {"member": "e⁻ + tBuBr → CH3CBr(CH2)CH3⁺ (rearranged) + H + 2 e⁻", "note": "CH3CBr(CH2)CH3⁺ has 1 new C–Br contact at a bonding distance (1.96 Å). So this value isn't comparable with an intact ion's.", "ωB97M-V": 11.05, "PBE0-D3(BJ)": 10.92, "r²SCAN-D4": 10.93, "B2GP-PLYP-D3(BJ)": 11.02, "CCSD(T)": 11.19}], "agreement": {"margin": 0.05, "all methods": {"on_each_member's_sign": {"agree": 3, "disagree": 0}, "on_each_pair's_order": {"agree": 2, "disagree": 0, "too_close_to_tell": 1}}, "PBE0-D3(BJ) against ωB97M-V": {"on_each_member's_sign": {"agree": 3, "disagree": 0}, "on_each_pair's_order": {"agree": 2, "disagree": 0, "too_close_to_tell": 1}, "mean_difference": -0.12, "mean_absolute_difference_as_percent_of_the_mean_size": 1.1, "mean_absolute_difference_in_changes_between_members_as_percent_of_their_mean_size": 11.8}, "r²SCAN-D4 against ωB97M-V": {"on_each_member's_sign": {"agree": 3, "disagree": 0}, "on_each_pair's_order": {"agree": 2, "disagree": 0, "too_close_to_tell": 1}, "mean_difference": -0.12, "mean_absolute_difference_as_percent_of_the_mean_size": 1.1, "mean_absolute_difference_in_changes_between_members_as_percent_of_their_mean_size": 23.5}, "B2GP-PLYP-D3(BJ) against ωB97M-V": {"on_each_member's_sign": {"agree": 3, "disagree": 0}, "on_each_pair's_order": {"agree": 2, "disagree": 0, "too_close_to_tell": 1}, "mean_difference": -0.0167, "mean_absolute_difference_as_percent_of_the_mean_size": 0.1, "mean_absolute_difference_in_changes_between_members_as_percent_of_their_mean_size": 17.6}, "CCSD(T) against ωB97M-V": {"on_each_member's_sign": {"agree": 3, "disagree": 0}, "on_each_pair's_order": {"agree": 2, "disagree": 0, "too_close_to_tell": 1}, "mean_difference": 0.173, "mean_absolute_difference_as_percent_of_the_mean_size": 1.6, "mean_absolute_difference_in_changes_between_members_as_percent_of_their_mean_size": 35.3}}}, {"quantity": "the threshold at 0 K of dissociative attachment, with the electron on what remains, in eV", "methods_and_checks": ["A threshold is the least energy that an electron has to bring for the parts at rest, with no barrier or resonance calculated, and a negative one means that the step gives out energy. Single points in PySCF, in a triple-zeta basis with diffuse functions (quadruple zeta for CCSD(T)), on ωB97X-D3(BJ) structures, with a shared spin–orbit shift and, unless the value is vertical, zero-point energy. A member may never have been made. Each ion has the lowest form that any start reached. Other isomers weren't searched for, and may lie lower. Thresholds of attachment aren't checked against measurements."], "members": [{"member": "e⁻ + tBuF → CH3CF(CH2)CH3⁻ (as loosely held pieces) + H", "note": "CH3CF(CH2)CH3⁻ has 1 stretched or broken C–F bond (3.38 Å). Without the long bond, its pieces are C4H8 (Hirshfeld charge -0.28) and F (Hirshfeld charge -0.71). So this value isn't comparable with an intact ion's.", "ωB97M-V": 2.53, "PBE0-D3(BJ)": 2.52, "r²SCAN-D4": 2.49, "B2GP-PLYP-D3(BJ)": 2.4, "CCSD(T)": 2.48}, {"member": "e⁻ + tBuCl → CH3CCl(CH2)CH3⁻ (as loosely held pieces) + H", "note": "CH3CCl(CH2)CH3⁻ has 1 stretched or broken C–Cl bond (4.10 Å). Without the long bond, its pieces are C4H8 (Hirshfeld charge -0.18) and Cl (Hirshfeld charge -0.82). So this value isn't comparable with an intact ion's.", "ωB97M-V": 1.21, "PBE0-D3(BJ)": 1.25, "r²SCAN-D4": 1.19, "B2GP-PLYP-D3(BJ)": 1.17, "CCSD(T)": 1.22}, {"member": "e⁻ + tBuBr → CH3CBr(CH2)CH3⁻ (as loosely held pieces) + H", "note": "CH3CBr(CH2)CH3⁻ has 1 stretched or broken C–Br bond (4.30 Å). Without the long bond, its pieces are C4H8 (Hirshfeld charge -0.16) and Br (Hirshfeld charge -0.84). So this value isn't comparable with an intact ion's.", "ωB97M-V": 0.89, "PBE0-D3(BJ)": 0.92, "r²SCAN-D4": 0.88, "B2GP-PLYP-D3(BJ)": 0.87, "CCSD(T)": 0.9}], "agreement": {"margin": 0.05, "all methods": {"on_each_member's_sign": {"agree": 3, "disagree": 0}, "on_each_pair's_order": {"agree": 3, "disagree": 0}}, "PBE0-D3(BJ) against ωB97M-V": {"on_each_member's_sign": {"agree": 3, "disagree": 0}, "on_each_pair's_order": {"agree": 3, "disagree": 0}, "mean_difference": 0.02, "mean_absolute_difference_as_percent_of_the_mean_size": 1.7, "mean_absolute_difference_in_changes_between_members_as_percent_of_their_mean_size": 3.0}, "r²SCAN-D4 against ωB97M-V": {"on_each_member's_sign": {"agree": 3, "disagree": 0}, "on_each_pair's_order": {"agree": 3, "disagree": 0}, "mean_difference": -0.0233, "mean_absolute_difference_as_percent_of_the_mean_size": 1.5, "mean_absolute_difference_in_changes_between_members_as_percent_of_their_mean_size": 1.8}, "B2GP-PLYP-D3(BJ) against ωB97M-V": {"on_each_member's_sign": {"agree": 3, "disagree": 0}, "on_each_pair's_order": {"agree": 3, "disagree": 0}, "mean_difference": -0.0633, "mean_absolute_difference_as_percent_of_the_mean_size": 4.1, "mean_absolute_difference_in_changes_between_members_as_percent_of_their_mean_size": 6.7}, "CCSD(T) against ωB97M-V": {"on_each_member's_sign": {"agree": 3, "disagree": 0}, "on_each_pair's_order": {"agree": 3, "disagree": 0}, "mean_difference": -0.01, "mean_absolute_difference_as_percent_of_the_mean_size": 1.5, "mean_absolute_difference_in_changes_between_members_as_percent_of_their_mean_size": 3.7}}}]}